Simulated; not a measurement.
{"formula": "MgIn2SnAs4", "space_group": "I-42m", "property": "point defect", "of": {"defect": "O on As's site"}, "method": {"name": "HSE06 supercell at one k-point, with the atoms held where r²SCAN+rVV10 left them after a search in PBEsol, and corrected for its size", "program": "VASP 6.6.1, with our DFT code for the band gap and the permittivities, our DFT code for the step to the valence-band top, and pydefect 0.10.1 for the correction", "known_error": "Twenty donors' levels were 0.13 eV from measured ones on average, but the eight deeper than 0.1 eV were 0.3 off and the worst 1.2. Any check of this hybrid's levels against measurement, here or in the notes, used r²SCAN's step from the supercell's highest filled level to the valence-band top. None was repeated with the hybrid's own step, which is used here. That step is calculated in our DFT code, and is taken to be the same in VASP."}, "notes": ["Charges from +1 to −3 were calculated, in a supercell of 48 atoms whose images lie 11.3 Å apart. There, at one mean-value k-point, away from Γ, VASP relaxed 20 defect structures with PBEsol, and then, with r²SCAN+rVV10, the best at each charge that the defect held. A relaxation stops, often at its first step in the second functional, once it is predicted to gain under 4 meV more in the first or 8 meV in the second, and that gain is counted. One that runs out of steps may have up to 50 meV left. The size correction (after Kumagai and Oba) uses a static permittivity of 13.5 to 13.7 by axis.", "Only the nearest neighbours are listed, so longer bonds may be left out."], "caution": "The crystal's structure or ground state is in some doubt; see the notes after the results.", "values": {"host_band_gap_eV": 0.92, "stable_charges": [1, -1], "transition_levels": [{"charges": "+1/-1", "above_valence_band_eV": 0.78, "below_conduction_band_eV": 0.14}]}, "structure": {"cell": {"a": 6.075, "c": 12.02}, "sites": [["Mg", "2a", 0, 0, 0], ["In", "4d", 0, 0.5, 0.25], ["Sn", "2b", 0, 0, 0.5], ["As", "8i", 0.2493, 0.2493, 0.1229]], "relaxed_in": "r²SCAN+rVV10", "starting_structure": "a calculated one, made by putting other elements into a structure from the Materials Project or the Crystallography Open Database and relaxing it with the learned potential PET-OMat"}, "ground_state": {"method": "r²SCAN+rVV10", "program": "our DFT code", "energy_above_hull_meV_per_atom": 0, "magnetic_order": "none"}, "notes_on_the_results": {"notes": ["VASP then ran HSE06 on three of the defect's structures and on the perfect cell, with the atoms held. Those are the states that were stable in r²SCAN or might become so, and the hybrid hasn't tested any other charge. The valence-band top is the perfect cell's highest level, moved by HSE06's own step from its k-point to the true top, and the gap of 0.9 eV is HSE06's by our DFT code. These values leave out spin–orbit coupling, which narrows the ground state's gap by 0.10 eV. The step from the perfect cell's highest filled level to the valence-band top is 0.19 eV, by two HSE06 runs in our DFT code on r²SCAN+rVV10's structures: the perfect supercell at its one k-point, and the crystal's own cell on a k-mesh. Having only one k-point shifts that level, usually downwards through the exact exchange, and counting the step from it cancels that error.", "As the Fermi level rises through the gap, the defect's charge goes from +1 to −1. (+1/−1) lies 0.78 eV above the valence-band top and 0.14 eV below the conduction-band bottom. It takes more than one electron at once (negative U), and there the charge 0 lies 0.13 eV higher by a hydrogen-like estimate.", "Counting from the valence-band top, the study from r²SCAN+rVV10's energies, in the same gap, has (+1/−1) at 0.68 eV.", "At a charge of +1, it has 1 Mg at 2.02 Å, 1 Sn at 2.14 Å and 1 In at 2.29 Å, where As had 1 Mg at 2.60 Å, 1 Sn at 2.61 Å and 2 In at 2.64 Å (of which 1 In is now 3.31 Å away), and lies 0.4 Å off the site. At a charge of −1, it has 1 Mg at 1.96 Å and 2 In at 2.17 Å, where As had 1 Mg at 2.60 Å, 1 Sn at 2.61 Å and 2 In at 2.64 Å (of which 1 Sn is now 3.06 Å away), and lies 0.8 Å off the site.", "The remaining notes are on the crystal's structure and ground state.", "At its size, the gap in r²SCAN+rVV10 is typically 20 to 40% too narrow, by our tests, and can be under half the real one."]}, "run_times": {"this_property": ["Our DFT code, r²SCAN single point, 2 runs (8 atoms): 7 s (75 k-points) and 7 s (200 k-points) on 4 vCPUs.", "Our DFT code, r²SCAN single point with band energies, 3 runs (8 atoms): from 8 s (5×5×5 k-mesh, bands at 3 k-points) to 20 s (5×5×5 k-mesh, bands at 70 k-points) on 4 vCPUs, summing to 36 s.", "Our DFT code, HSE06 single point (8 atoms, 75 k-points): 20 s on 16 vCPUs (AMD EPYC).", "Our DFT code, r²SCAN DFPT Γ-point phonons, permittivity and Born charges with their ground state (8 atoms, 200 k-points, further k-points of its own for the field's response): 6 s on one H100 GPU.", "pydefect, finite-size charge corrections, 22 runs: 2 to 3 s each on 4 vCPUs (AMD EPYC), summing to 48 s.", "Our DFT code, HSE06 single point of the perfect supercell for the step to the valence-band top (48 atoms, 1 k-point): 12 s on 16 vCPUs (Intel Xeon).", "Our DFT code, HSE06 single point with band edges for the step to the valence-band top (8 atoms, 100 k-points): 10 s on 16 vCPUs (Intel Xeon).", "Its runs, timed or not, include those on the perfect crystal, and the semilocal search for the defect's structures."]}}